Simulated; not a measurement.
{"formula": "Sr2MnWO6", "space_group": "P2_1/c", "property": "phonon spectrum", "method": {"name": "harmonic phonons by finite displacements in r²SCAN+U", "program": "The DFT code for the forces and phonopy 4.13 for the dynamical matrices, with our own scripts for the force constants, their interpolation and the sums", "known_error": "In our tests of r²SCAN on magnetic insulators, mostly with a U, the highest optical frequency at Γ, without any longitudinal shift, was typically 1% from the measured one and at worst 35% (17 crystals), and the entropy, which lacks the spins' part, up to 22% too low (4). Those tests had phonopy's usual interpolation, and not this one, which hasn't been tested against measurement. It's least sure for the softest sound waves, which it can make too stiff or too soft, and so for the displacements, above all in layers, chains or molecules."}, "notes": ["The force constants are from frozen waves at 8 distinct wavevectors, on a superlattice that is at least 11 Å across.", "The LO–TO splitting is from Born charges and ε∞ found by perturbation theory with PBEsol+U, on the crystal as relaxed in PBEsol+U, with a U of 3.9 eV on Mn and 6.2 eV on W, so the longitudinal modes and the highest frequency are less sure than the rest.", "The sums over the modes are given whether or not the crystal survives to each temperature, and leave out anharmonicity, thermal expansion and the spins' part.", "An instability between the calculated wavevectors could be missed, as could a weak one to a uniform strain.", "The Debye temperature is that of a Debye spectrum with the same mean frequency, and can lie far from the usual one, which rests on the sound waves.", "Wavevectors q are in the reciprocal axes of the conventional cell.", "The values leave out spin–orbit coupling.", "The remaining notes are on the crystal's structure and ground state.", "In our tests on oxides of divalent Mn or Ni, the gap in r²SCAN with a U was mostly too narrow, by up to 1.8 eV.", "r²SCAN+U can choose the wrong magnetic order, or give one to a crystal that really has none."], "caution": "The crystal's structure or ground state is in some doubt; see the notes after the results.", "values": {"has_imaginary_modes": false, "highest_frequency_cm-1": 815, "optical_frequencies_at_gamma_cm-1": [81, 86, 91, 100, 108, 109, 117, 121, 124, 129, 130, 134, 136, 143, 144, 149, 167, 168, 184, 195, 199, 201, 202, 206, 209, 232, 235, 242, 243, 253, 258, 285, 293, 296, 309, 318, 364, 375, 388, 411, 432, 434, 440, 445, 466, 570, 571, 574, 576, 577, 582, 586, 591, 599, 714, 801, 815], "frequencies_at_zone_boundary_cm-1": {"q = (0, 0, 1/2)": [60, 60, 62, 62, 102, 102, 105, 105, 110, 110, 116, 116, 127, 127, 146, 146, 158, 158, 161, 161, 166, 166, 194, 194, 201, 201, 214, 214, 237, 237, 247, 247, 254, 254, 294, 294, 320, 320, 343, 343, 414, 414, 431, 431, 434, 434, 454, 454, 573, 573, 574, 574, 578, 578, 594, 594, 724, 724, 809, 809], "q = (1/2, 0, 0)": [62, 74, 75, 81, 88, 88, 95, 98, 100, 107, 108, 121, 135, 137, 146, 148, 154, 158, 161, 166, 166, 184, 199, 202, 211, 214, 217, 223, 230, 232, 246, 248, 259, 276, 283, 303, 317, 332, 332, 339, 401, 403, 423, 433, 434, 439, 470, 472, 530, 535, 541, 542, 604, 608, 613, 617, 738, 740, 809, 809], "q = (1/2, 1/2, 1/2)": [65, 65, 84, 84, 85, 85, 101, 101, 106, 106, 121, 121, 128, 128, 130, 130, 132, 132, 184, 184, 192, 192, 196, 196, 210, 210, 215, 215, 240, 240, 252, 252, 259, 259, 298, 298, 358, 358, 371, 371, 389, 389, 414, 414, 436, 436, 466, 466, 577, 577, 579, 579, 581, 581, 596, 596, 712, 712, 801, 801], "q = (0, 1/2, 1/2)": [68, 68, 78, 78, 79, 79, 97, 97, 103, 103, 119, 119, 144, 144, 159, 159, 159, 159, 165, 165, 182, 182, 207, 207, 215, 215, 227, 227, 237, 237, 246, 246, 257, 257, 294, 294, 329, 329, 344, 344, 410, 410, 422, 422, 428, 428, 461, 461, 534, 534, 541, 541, 611, 611, 614, 614, 740, 740, 807, 807], "q = (1/2, 0, 1/2)": [68, 68, 78, 78, 92, 92, 100, 100, 105, 105, 124, 124, 132, 132, 140, 140, 151, 151, 160, 160, 173, 173, 196, 196, 214, 214, 222, 222, 239, 239, 244, 244, 263, 263, 297, 297, 323, 323, 354, 354, 400, 400, 415, 415, 455, 455, 458, 458, 532, 532, 583, 583, 588, 588, 606, 606, 730, 730, 807, 807], "q = (0, 1/2, 0)": [74, 74, 77, 77, 89, 89, 98, 98, 104, 104, 123, 123, 132, 132, 152, 152, 154, 154, 173, 173, 178, 178, 202, 202, 212, 212, 227, 227, 235, 235, 248, 248, 281, 281, 297, 297, 335, 335, 339, 339, 397, 397, 424, 424, 438, 438, 455, 455, 541, 541, 575, 575, 587, 587, 613, 613, 730, 730, 806, 806], "q = (1/2, 1/2, 0)": [80, 80, 84, 84, 86, 86, 91, 91, 99, 99, 113, 113, 132, 132, 134, 134, 158, 158, 175, 175, 186, 186, 202, 202, 212, 212, 218, 218, 237, 237, 264, 264, 280, 280, 296, 296, 347, 347, 375, 375, 382, 382, 406, 406, 452, 452, 456, 456, 553, 553, 582, 582, 586, 586, 604, 604, 722, 722, 802, 802]}, "dispersion_cm-1": {"(ζ, 0, 0)": {"ζ = 0": [0, 0, 0, 81, 86, 91, 100, 108, 109, 120, 121, 124, 129, 130, 136, 139, 143, 144, 155, 167, 168, 184, 196, 200, 202, 206, 209, 232, 235, 237, 242, 249, 253, 260, 285, 293, 300, 310, 364, 375, 388, 411, 432, 433, 435, 440, 445, 466, 570, 571, 574, 576, 577, 582, 590, 599, 714, 720, 801, 814], "ζ = 1/4*": [49, 50, 80, 86, 89, 91, 102, 103, 104, 108, 120, 127, 129, 136, 138, 145, 146, 149, 157, 159, 167, 176, 193, 202, 210, 213, 225, 229, 229, 239, 241, 250, 260, 271, 289, 301, 309, 316, 337, 359, 401, 403, 419, 430, 438, 451, 460, 462, 545, 546, 561, 568, 597, 597, 602, 606, 724, 729, 804, 813], "ζ = 1/2": [62, 74, 75, 81, 88, 88, 95, 98, 100, 107, 108, 121, 135, 137, 146, 148, 154, 158, 161, 166, 166, 184, 199, 202, 211, 214, 217, 223, 230, 232, 246, 248, 259, 276, 283, 303, 317, 332, 332, 339, 401, 403, 423, 433, 434, 439, 470, 472, 530, 535, 541, 542, 604, 608, 613, 617, 738, 740, 809, 809]}, "(0, ζ, 0)": {"ζ = 0": [0, 0, 0, 82, 86, 91, 101, 108, 109, 117, 121, 125, 130, 132, 134, 136, 144, 149, 154, 167, 168, 195, 198, 199, 201, 203, 209, 230, 235, 237, 243, 246, 253, 258, 285, 296, 309, 318, 364, 372, 388, 410, 411, 432, 439, 440, 445, 466, 570, 571, 574, 576, 582, 586, 591, 599, 714, 714, 801, 814], "ζ = 1/4*": [42, 48, 68, 79, 84, 95, 99, 102, 110, 114, 121, 124, 125, 134, 139, 146, 150, 154, 164, 165, 169, 192, 199, 204, 204, 212, 213, 231, 239, 240, 243, 255, 257, 273, 287, 300, 316, 320, 361, 369, 369, 414, 415, 430, 435, 441, 449, 461, 551, 554, 573, 574, 586, 590, 606, 607, 721, 722, 801, 813], "ζ = 1/2": [74, 74, 77, 77, 89, 89, 98, 98, 104, 104, 123, 123, 132, 132, 152, 152, 154, 154, 173, 173, 178, 178, 202, 202, 212, 212, 227, 227, 235, 235, 248, 248, 281, 281, 297, 297, 335, 335, 339, 339, 397, 397, 424, 424, 438, 438, 455, 455, 541, 541, 575, 575, 587, 587, 613, 613, 730, 730, 806, 806]}, "(0, 0, ζ)": {"ζ = 0": [0, 0, 0, 81, 86, 91, 100, 108, 109, 118, 121, 124, 129, 130, 136, 143, 144, 148, 152, 167, 168, 184, 197, 200, 202, 206, 209, 232, 235, 242, 242, 245, 253, 259, 285, 293, 299, 318, 363, 375, 388, 411, 423, 432, 435, 440, 445, 466, 570, 571, 574, 576, 577, 582, 591, 599, 714, 721, 801, 814], "ζ = 1/4*": [34, 34, 59, 78, 78, 98, 103, 104, 105, 120, 121, 126, 131, 132, 137, 144, 148, 150, 155, 165, 167, 183, 188, 198, 201, 205, 206, 228, 234, 241, 245, 246, 252, 258, 288, 298, 300, 323, 347, 364, 400, 417, 426, 429, 434, 442, 444, 463, 571, 572, 574, 576, 576, 581, 592, 597, 718, 723, 804, 813], "ζ = 1/2": [60, 60, 62, 62, 102, 102, 105, 105, 110, 110, 116, 116, 127, 127, 146, 146, 158, 158, 161, 161, 166, 166, 194, 194, 201, 201, 214, 214, 237, 237, 247, 247, 254, 254, 294, 294, 320, 320, 343, 343, 414, 414, 431, 431, 434, 434, 454, 454, 573, 573, 574, 574, 578, 578, 594, 594, 724, 724, 809, 809]}}, "density_of_states": {"bin_width_cm-1": 50, "percent_of_modes": [1, 12, 15, 11, 13, 8, 5, 4, 8, 4, 2, 8, 3, 0, 3, 0, 3]}, "mean_frequency_cm-1": 309, "mean_frequency_by_element_cm-1": {"Sr": 129, "Mn": 200, "W": 192, "O": 406}, "debye_temperature_of_the_mean_frequency_K": 592, "widest_gap_cm-1": 95, "branch_groups": [{"branches": 48, "range_cm-1": [0, 472], "kinetic_energy_percent": {"O": 51, "Sr": 25, "Mn": 12, "W": 12}}, {"branches": 8, "range_cm-1": [530, 617], "kinetic_energy_percent": {"O": 97}}, {"branches": 2, "range_cm-1": [712, 740], "kinetic_energy_percent": {"O": 95}}, {"branches": 2, "range_cm-1": [800, 815], "kinetic_energy_percent": {"O": 100}}], "zero_point_energy_meV_per_atom": 57.4, "vibrational_free_energy_meV_per_atom": {"50 K": 57, "100 K": 55, "200 K": 43, "298 K": 23, "600 K": -77, "1000 K": -266}, "vibrational_entropy_J_per_K_mol_atoms": {"50 K": 1.9, "100 K": 6.7, "200 K": 16.1, "298 K": 23.5, "600 K": 38.9, "1000 K": 51.2}, "isochoric_heat_capacity_J_per_K_mol_atoms": {"50 K": 4.2, "100 K": 10.1, "200 K": 16.9, "298 K": 20.2, "600 K": 23.5, "1000 K": 24.4}, "isochoric_specific_heat_at_298_K_J_per_g_K": 0.395, "mean_on_site_force_constant_N_per_m": {"Sr": 105, "Mn": 142, "W": 609, "O": 191}, "rms_displacement_along_one_axis_at_298_K_Å": {"Sr": 0.089, "Mn": 0.074, "W": 0.059, "O": 0.094}, "rms_displacement_along_one_axis_at_0_K_Å": {"Sr": 0.042, "Mn": 0.042, "W": 0.027, "O": 0.06}, "rms_displacement_by_axis_at_298_K_Å": {"Sr": {"a": 0.087, "b": 0.093, "c": 0.087}, "Mn": {"a": 0.074, "b": 0.074, "c": 0.074}, "W": {"a": 0.059, "b": 0.06, "c": 0.058}, "O": {"a": 0.091, "b": 0.096, "c": 0.092}}}, "measured": ["Measured: highest zone-centre phonon 830 cm⁻¹ (powder, Raman)."], "structure": {"cell": {"a": 5.679, "b": 5.694, "c": 9.819, "beta": 125.24}, "sites": [["Sr", "4e", 0.2543, 0.028, 0.7495], ["Mn", "2a", 0, 0, 0], ["W", "2d", 0.5, 0, 0.5], ["O", "4e", 0.2006, 0.0135, 0.2648], ["O", "4e", 0.2665, 0.7041, 0.0325], ["O", "4e", 0.3332, 0.2323, 0.0347]], "relaxed_in": "r²SCAN+U (U = 1.7 eV on Mn and 3 eV on W)", "starting_structure": "a measured one from the Crystallography Open Database"}, "ground_state": {"method": "r²SCAN+U", "program": "dft", "energy_above_hull_meV_per_atom": 0, "magnetic_order": "antiferromagnetic"}, "notes_on_the_results": {"notes": ["For the interpolation, each force constant, apart from the dipoles' part, which is summed by Ewald's method, is shared among its pair's periodic images, with weights that fall as the seventh power of their distance, and the shares are then adjusted to meet Born and Huang's conditions of rotational invariance and zero stress. That leaves the modes at the superlattice's own wavevectors as they were calculated.", "The optical frequencies at Γ are without the shift of the longitudinal modes, which takes none above the highest.", "The zone's boundary is listed only where a wave doubles the cell. The softest mode there has 44% of its kinetic energy on Sr, 32% on W and 15% on O, and moves the atoms mostly along b.", "The forces are those of its calculated antiferromagnetic order at 0 K.", "The dispersion's lines are in the reciprocal axes of the conventional cell, and run from Γ up to the wave that doubles the primitive cell. A point with * is interpolated, which is least sure for the lowest branches, and can make a real mode imaginary, or an imaginary one real. At ζ = 0 the longitudinal modes have their shift for that direction.", "The remaining notes are on the crystal's structure and ground state.", "In rougher runs, whose k-points may differ, another magnetic order lies only 2.7 meV per Mn above the one that is given, and has a gap in r²SCAN+U that is about 0.4 eV narrower."]}, "run_times": {"this_property": ["r²SCAN+U single point, 145 runs (spin-polarised): from 41 s (40 atoms, 48 k-points) to 9.9 min (80 atoms, 24 k-points) on 16 vCPUs, summing to 5.5 h.", "PBEsol+U single point (40 atoms, 16 k-points, spin-polarised): 40 s on 4 vCPUs (AMD EPYC).", "PBEsol+U single point (40 atoms, 80 k-points, spin-polarised): 32 s on 16 vCPUs (AMD EPYC).", "PBEsol+U relaxation (40 atoms, 16 k-points, spin-polarised, 5 steps): 15 s on 16 vCPUs (AMD EPYC).", "PBEsol+U single point with band energies, 2 runs (40 atoms, 80 k-points, spin-polarised): 44 s (bands at 20 k-points) and 78 s (bands at 72 k-points) on 16 vCPUs (AMD EPYC).", "PBEsol+U DFPT permittivity and Born charges with their ground state (40 atoms, 32 k-points, 128-point k-mesh for the field's response in a reduced basis, spin-polarised): 8.7 min on 32 vCPUs (AMD EPYC).", "phonopy, phonon spectrum and thermal properties from given force constants (20 atoms): 6 s on 4 vCPUs (AMD EPYC).", "phonopy, phonon spectrum and thermal properties from given force constants (20 atoms): 26 s on 1 vCPU (Intel Xeon).", "phonopy, phonon density of states from given force constants (20 atoms): 8 s on 1 vCPU (Intel Xeon).", "phonopy, phonon dispersion from given force constants (20 atoms): 1 s on 1 vCPU (Intel Xeon).", "Together these used 93 vCPU-hours."]}}